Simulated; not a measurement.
{"formula": "BiGa2Se4", "space_group": "P4/nnc", "property": "Bader charges", "method": {"name": "r²SCAN+rVV10, with Bader's analysis of the density", "program": "our DFT code", "known_error": "In our tests on over 100 crystals, our DFT code's and VASP's mean charges of an element differed by 0.01 e in the median, and by about 0.3 e at most, in perchlorates, where our DFT code's match a calculation with all the electrons."}, "notes": ["A Bader charge is not an oxidation state: in a salt it's usually smaller, and in an alloy it also counts how the atoms share the space.", "Our own script averages the atoms' charges, and gives any maximum of the density on a bond between two like atoms of a non-metal or metalloid to those atoms.", "The values leave out spin–orbit coupling.", "The remaining notes are on the crystal's structure and ground state.", "Without spin–orbit coupling, the gap in r²SCAN+rVV10 of a compound of Pb, Bi or Po can be far wider than the real one, as it is in PbTe and Bi₂Te₃.", "With spin–orbit coupling a gap in r²SCAN+rVV10 is usually too narrow, so it needn't be nearer the real one than the gap without."], "caution": "The crystal's structure or ground state is in some doubt; see the notes after the results.", "structure": {"origin_choice": 2, "cell": {"a": 7.752, "c": 12.547}, "sites": [["Bi", "4e", 0.25, 0.25, 0.1241], ["Ga", "4c", 0.25, 0.75, 0.75], ["Ga", "4d", 0.25, 0.75, 0], ["Se", "16k", 0.0746, 0.5892, 0.1254]], "relaxed_in": "r²SCAN+rVV10", "starting_structure": "a calculated one from the Materials Project"}, "values": {"mean_charges_e": {"Bi": 0.84, "Ga": 1.07, "Se": -0.75}, "mean_basin_volumes_Å3": {"Bi": 29.4, "Ga": 13.8, "Se": 32.3}}, "ground_state": {"method": "r²SCAN+rVV10", "program": "our DFT code", "energy_above_hull_meV_per_atom": 0, "magnetic_order": "none"}, "notes_on_the_results": {"notes": ["The remaining notes are on the crystal's structure and ground state.", "The ground state's band edges weren't searched for again with spin–orbit coupling, so its gap with that may be too wide."]}, "run_times": {"this_property": ["Our DFT code, r²SCAN+rVV10 single point with Bader charges (28 atoms, 75 k-points): 26 s on 16 vCPUs (AMD EPYC)."]}}